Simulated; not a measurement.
{"formula": "Cu7Au3Al4", "space_group": "C2/m", "property": "plasma frequency and Fermi velocity", "method": {"name": "r²SCAN", "program": "The DFT code and BoltzTraP2 26.3.1", "known_error": "In our tests on 28 metals, its plasma frequencies missed the measured ones by 13% in the median and were mostly too high, most of all in the magnets Fe and FeSn, at 1.7 and 2.6 times the measured."}, "notes": ["BoltzTraP2 interpolated the bands from 6351 irreducible k-points. The sums over the Fermi surface are at 300 K, without spin–orbit coupling. The plasma frequency is Drude's, unscreened. All electrons are taken to have one mean free path λ, which isn't calculated. Correlations that make electrons heavier are left out."], "values": {"plasma_frequency_eV": 6.86, "rms_fermi_velocity_1e5_m_per_s": 9.39, "resistivity_times_mean_free_path_1e-16_ohm_m2": 10.1, "lowest_plasma_frequency_eV": 6.34, "highest_plasma_frequency_eV": 7.63, "resistivity_times_mean_free_path_along_best_axis_1e-16_ohm_m2": 8.57, "resistivity_times_mean_free_path_along_worst_axis_1e-16_ohm_m2": 11.6}, "structure": {"cell": {"a": 12.128, "b": 4.02, "c": 9.92, "beta": 126.87}, "sites": [["Cu", "2a", 0, 0, 0], ["Cu", "4i", 0.1837, 0, 0.926], ["Cu", "4i", 0.3402, 0, 0.5077], ["Cu", "4i", 0.4416, 0, 0.085], ["Au", "2c", 0, 0, 0.5], ["Au", "4i", 0.2906, 0, 0.7406], ["Al", "4i", 0.0726, 0, 0.2916], ["Al", "4i", 0.3637, 0, 0.265]], "relaxed_in": "r²SCAN", "starting_structure": "a calculated one from the Alexandria database"}, "ground_state": {"method": "r²SCAN", "program": "dft", "energy_above_hull_meV_per_atom": 73, "magnetic_order": "none"}, "notes_on_the_results": {"notes": ["The plasma frequency is 7.63 eV along b, 6.53 at 15° from a and 6.34 at 15° from the normal to the ab plane, with a root mean square of 6.86. On their own k-mesh, these sums have 0.28 states per eV and atom at the Fermi level.", "The resistivity times λ is 8.57 × 10⁻¹⁶ Ω m² along b, 10.7 at 4° from a and 11.6 at 4° from the normal to the ab plane, with a harmonic mean of 10.1."]}, "run_times": {"this_property": ["r²SCAN single point with band energies, 20 runs (14 atoms, 225 k-points): from 16 s (bands at 112 k-points) to 47 s (bands at 706 k-points) on 16 vCPUs, summing to 9.3 min.", "BoltzTraP2, band interpolation and Boltzmann transport, 4 runs (14 atoms, 7 bands): from 16 s (112 irreducible k-points) to 42 s (2,254 irreducible k-points) on 4 vCPUs (AMD EPYC), summing to 95 s.", "BoltzTraP2, band interpolation and Boltzmann transport (14 atoms, 7 bands, 6,351 irreducible k-points): 1.8 min on 32 vCPUs (Intel Xeon).", "Together these used 3.5 vCPU-hours."]}}